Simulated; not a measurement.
{"formula": "Sr2Ag3Ga", "space_group": "Pmm2", "property": "orbital make-up of the electronic states", "method": {"name": "r²SCAN, with Löwdin's projections of the states", "program": "our DFT code", "known_error": "In our tests on 61 crystals, our DFT code and VASP agreed within 0.05 eV on a centre and 1 point on a share nine times in ten, but another choice of orbitals often changes a share by 10 to 60% of itself, and typically moves a centre by 0.1 eV, or by 0.3 for an early metal's d and 0.7 for a metal's p."}, "notes": ["Our DFT code projects the states on free atoms' orbitals, made orthogonal by Löwdin's method, and our own script averages over energy, so counts and shares are approximate.", "A shell's centre is the mean energy of the middle 80% of its filled states, over all its element's atoms, and its marks are the means around their 10% and 90% points. Its count includes its share of the bonds, so a formally empty shell has one too.", "Energies are from the Fermi level, and states are counted down to −12 eV, or −17 for Ga 4s and Ga 4p. A shell may have gaps between its marks, so its centre is a mean and needn't be a level. Weight in a distant band can pull a mark far out, and the centre too.", "Densities of states are of both spins, and are converged to about 5%, except beside narrow peaks and in dips. Those at the Fermi level are averaged over about 0.1 eV, so beside a steep edge they take in its tail.", "The rest of the states lies in shells that aren't named, such as most elements' outer s, or in no orbital, as between the atoms. Most metals' empty p shells aren't projected on, so their neighbours' counts and shares take in part of that weight.", "The empty d shell of Sr is projected on for the shares, and not for the counts.", "The d shell of Sr is wide enough to take in part of the neighbours' states, so its weight at the Fermi level can be too high."], "values": {"filled_shells": {"Ag 4d": {"electrons_per_atom": 9.9, "centre_eV": -5.0, "lower_mark_eV": -5.7, "upper_mark_eV": -4.3}, "Ga 4s": {"electrons_per_atom": 1.6, "centre_eV": -6.07, "lower_mark_eV": -7.4, "upper_mark_eV": -2.0}, "Ga 4p": {"electrons_per_atom": 2.9, "centre_eV": -1.68, "lower_mark_eV": -4.7, "upper_mark_eV": -0.2}}, "states_at_the_fermi_level_per_eV_per_atom": 0.7, "mean_states_per_eV_per_atom_in_ranges_from_the_fermi_level": {"−1.5 to 0 eV": 0.38, "−0.3 to 0 eV": 0.52, "0 to 0.3 eV": 0.61, "0 to 1.5 eV": 0.56}, "shares_at_the_fermi_level_percent": {"Ga 4p": 35, "Sr 4d": 34, "Ag 4d": 3, "Ga 4s": 1, "the rest": 27}, "states_at_the_fermi_level_per_eV_per_atom_of_its_element": {"Sr 4d": 0.71, "Ag 4d": 0.048, "Ga 4s": 0.048, "Ga 4p": 1.47}}, "structure": {"cell": {"a": 4.126, "b": 4.724, "c": 8.081}, "sites": [["Sr", "1a", 0, 0, 0], ["Sr", "1b", 0, 0.5, 0.4973], ["Ag", "1c", 0.5, 0, 0.3346], ["Ag", "1c", 0.5, 0, 0.6792], ["Ag", "1d", 0.5, 0.5, 0.1509], ["Ga", "1d", 0.5, 0.5, 0.8238]], "relaxed_in": "r²SCAN", "starting_structure": "a calculated one from the Alexandria database"}, "ground_state": {"method": "r²SCAN", "program": "our DFT code", "energy_above_hull_meV_per_atom": 49, "magnetic_order": "none"}, "notes_on_the_results": {"notes": ["Within 1.5 eV of the Fermi level the density of states, per eV and atom and averaged over about 0.1 eV, is highest (0.70) at the Fermi level. Within 1.5 eV of the Fermi level it is lowest (0.29) at −1.10 eV."]}, "run_times": {"this_property": ["Our DFT code, r²SCAN single point with density of states, 2 runs (6 atoms, 360 k-points, 1,792-point k-mesh for the density of states): 35 to 40 s each on 16 vCPUs (AMD EPYC).", "Of these, the runs added for the analysis of the shells (methods run: r²SCAN) used 9.3 vCPU-minutes.", "Of these, the runs added for the analysis of the Fermi level (methods run: r²SCAN) used 11 vCPU-minutes.", "A calculation may also rest on runs that weren't added for it."]}}